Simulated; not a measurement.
{"formula": "MgRu2Sn2", "space_group": "P4/mbm", "property": "electric field gradients and quadrupole couplings", "method": {"name": "r²SCAN", "program": "dft", "known_error": "In our tests on 74 crystals, 83 quadrupole couplings of various elements lay typically 10% from the measured ones, and within 25% four times in five, though small ones can be far off."}, "notes": ["The gradients are for atoms at rest. Vzz is the tensor's principal value of largest size. A coupling is the size of eQVzz/h, for the isotope's tabulated quadrupole moment Q (Stone, IAEA, INDC(NDS)-0833, 2021).", "Spin–orbit coupling is left out, which can move the gradients at and beside Sn. In our tests it moved some heavy elements' by next to nothing, and Bi's in Bi₂Se₃ by over half."], "caution": "Some of these results are doubtful; see the notes after them.", "values": {"sites": {"Mg": {"Vzz_1e21_V_per_m2": 3.33, "asymmetry": 0.0, "Vzz_axis": "along c", "isotope": "25Mg", "quadrupole_coupling_size_MHz": 16.0, "highest_NQR_line_MHz": 4.81}, "Ru": {"Vzz_1e21_V_per_m2": -2.35, "asymmetry": 0.66, "isotope": "101Ru", "quadrupole_coupling_size_MHz": 26.2, "highest_NQR_line_MHz": 7.32}, "Sn": {"Vzz_1e21_V_per_m2": -10.8, "asymmetry": 0.24}}}, "structure": {"cell": {"a": 7.453, "c": 3.208}, "sites": [["Mg", "2a", 0, 0, 0], ["Ru", "4g", 0.1437, 0.6437, 0], ["Sn", "4h", 0.3463, 0.8463, 0.5]], "relaxed_in": "r²SCAN", "starting_structure": "a calculated one from the Alexandria database"}, "ground_state": {"method": "r²SCAN", "program": "dft", "energy_above_hull_meV_per_atom": 52, "magnetic_order": "none"}, "notes_on_the_results": {"notes": ["At Ru and Sn, a coarser mesh of k-points may change the gradient by up to a quarter, or by 0.04 × 10²¹ V/m² where it is small."]}, "run_times": {"this_property": ["r²SCAN single point with electric field gradients (10 atoms, 2,176 k-points): 21 s on 16 vCPUs (AMD EPYC).", "r²SCAN single point with electric field gradients (10 atoms, 1,078 k-points): 32 s on 4 vCPUs (AMD EPYC).", "Together these used 7.7 vCPU-minutes."]}}